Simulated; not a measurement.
{"formula": "V5Ga2Si", "space_group": "I4/mcm", "property": "Bader charges", "method": {"name": "r²SCAN, with Bader's analysis of the density", "program": "our DFT code", "known_error": "In our tests on over 100 crystals, our DFT code's and VASP's mean charges of an element differed by 0.01 e in the median, and by about 0.3 e at most, in perchlorates, where our DFT code's match a calculation with all the electrons."}, "notes": ["Sites are numbered by element in the order of the structure's list, and are given only where an element's atoms differ by 0.05 e or more.", "A Bader charge is not an oxidation state: in a salt it's usually smaller, and in an alloy it also counts how the atoms share the space.", "Our own script averages the atoms' charges, and gives any maximum of the density on a bond between two like atoms of a non-metal or metalloid to those atoms.", "Electrons between the atoms, as in an electride, count as an atom's unless the density has a maximum there.", "The remaining notes are on the crystal's structure and ground state.", "r²SCAN's large moments on V made several metals' volumes over 5% too large in our tests."], "caution": "The crystal's structure or ground state is in some doubt; see the notes after the results.", "values": {"mean_charges_e": {"V": 0.67, "Ga": -0.95, "Si": -1.46}, "charges_of_unlike_sites_e": {"V1": 0.73, "V2": 0.66}, "mean_basin_volumes_Å3": {"V": 11.8, "Ga": 16.3, "Si": 18.9}}, "structure": {"cell": {"a": 6.371, "c": 10.885}, "sites": [["V", "4c", 0, 0, 0], ["V", "16l", 0.1641, 0.6641, 0.1609], ["Ga", "8h", 0.3651, 0.8651, 0], ["Si", "4a", 0, 0, 0.25]], "relaxed_in": "r²SCAN", "starting_structure": "a calculated one from the Alexandria database"}, "ground_state": {"method": "r²SCAN", "program": "our DFT code", "energy_above_hull_meV_per_atom": 67, "magnetic_order": "antiferromagnetic"}, "notes_on_the_results": {"notes": ["The remaining notes are on the crystal's structure and ground state.", "Only some starts reach its moments, and DFT often gives such a metal moments that the real one lacks, so this one's may not be real."]}, "run_times": {"this_property": ["Our DFT code, r²SCAN single point with Bader charges (32 atoms, 192 k-points, spin-polarised): 61 s on 16 vCPUs (AMD EPYC)."]}}